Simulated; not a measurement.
{"series": "Guests put into the same voids of amorphous Ti₃₈B₂₅N₃₇, in which only the guest changes", "guest": "Y", "host": "amorphous Ti₃₈B₂₅N₃₇", "what": "One extra Y atom, put in turn into each cell's roomiest void and the roomiest that lies 4.5 Å or more from that, and the lowest way that was found out of the place in which it comes to rest. That can be the site of a host atom, which it has pushed away. These are single hops, often uphill or with neighbours moving too, and not a path across the film.", "method": "Plane-wave PAW DFT in our DFT code, in neutral cells at the host's own lattice, with a Gaussian smearing of 0.1 eV and no vibrational terms. r²SCAN relaxed the atoms to about 0.025 eV/Å, and ran climbing-image elastic bands to 0.06, at the one k-point (¼, ¼, ¼) and without the program's default test that a top has only one unstable direction. Its energies are single points with a search for lower electronic states, on a shifted 2×2×2 mesh, with a smooth cutoff centred on 510 eV, and are extrapolated to no smearing. PBEsol and RPBE have the same structures, scaled to the host's volume in that functional, with no relaxation or search of their own, so a very low barrier can come out negative. They start from r²SCAN's state, or for a foreign guest from V to Ni afresh, with a moment on it.", "search": "The learned potential PET-MAD-S 1.6 let the guest fall, up to six times, to any lower state that it found within 2 Å or behind a barrier under 0.3 eV. It then pulled it in up to 16 directions until it rested in a well 2 Å or more away, and relaxed up to six of those paths. r²SCAN ran up to four of the lowest. From r²SCAN's start, another learned potential then made bands to up to 32 points around the guest, and r²SCAN ran up to three of the lowest. Where r²SCAN met a lower start, both searches proposed again from there, for up to six rounds in all. r²SCAN's lowest band from the last start that moves the guest 1.8 Å or more is given, with any that ends in a well preferred.", "definitions": "The solution energy is the cell's with the guest, less the host's and that of an atom of the guest's element. Where the host relaxed to a lower state once the guest was taken out, that state is the reference (host_settled_by_eV). The barrier is the path's top over its start, and the top over the element is the sum of those two. Any settling of the glass along the path counts in its top and end. An element's reference is its crystal, relaxed in each functional: hexagonal close-packed Y (μB an atom: 0.7 in r²SCAN, though the real metal is no magnet). A rate is (kT/h) exp(−barrier/kT), with that prefactor assumed, for a guest that is already at the start. It ignores the hop back, and so is no rate of diffusion. Neighbours lie within 0.45 Å of the sum of the two covalent radii. Charges and volumes are Bader's, and are null where the program warned of unstable basins at or beside the guest, and for Be, whose charges proved erratic. Moments are Hirshfeld's, and in a host that is otherwise no magnet a small one on the cell alone may be an artefact. atoms_near lists those within 3.6 Å of the guest, by their x, y and z from it in Å. band is at the one k-point, and gives each image's distance of the guest from its start in Å, and its energy in eV. Of the other bands, an unfinished one was usually stopped as too high, so its top is no saddle, and one to no well ends under 0.05 eV below its top. band's_warnings are the program's own codes. estimated_change_at_a_relaxed_volume_eV comes from the pressures and the bulk modulus, and isn't included in any value.", "lab_check": "This missed its check. It rests on three loose measurements of Cu's activation energy, with a mark of 25% on average. The last probably includes the energy of solution, and our mean top over the element is 58% under it. We found no value that we could use for amorphous Ta–N, Ta–Si–N, Ti–Si–N, W–N or a carbide. In 32 scored cases in metallic glasses the same barrier was on average 53% off, and too low in all. So these single hops' barriers and rates shouldn't be taken for those of long-range diffusion. No solution energy was checked.", "known_errors": "Sites differ, so in nitrides and carbides a case's mean solution energy has a standard error of about 0.24 eV (34% of its typical size), and its mean barrier one of 0.23 eV (18%). In other hosts those are 0.16 eV (26%) and 0.18 eV (16%). A missed path leaves a barrier too high, and a missed site leaves a solution energy too high and usually its barrier too low. A settling of the glass that no run exposed counts as binding, and leaves a solution energy too low. The later rounds of the search lowered the first round's top by over 0.1 eV in 161 of 791 voids. In 5% of hops the motion across the top is chiefly the host's, so the barrier of the guest's own step may differ. In 15 cases, a search twice as hard from another seed moved 90 solution energies by a mean of 0.24 eV (31% of their mean size): 22 down and 14 up by over 0.1 eV, and at worst by 2.0. It moved 88 barriers by a mean of 0.29 eV (22% of their mean size): 22 down and 24 up by over 0.1 eV, and at worst by 2.5. It moved those 15 cases' mean barriers by a mean of 0.16 eV (12% of their mean size). Going from the one k-point to the mesh moved 1309 barriers of voids and vacancies by a mean of 0.05 eV (5% of their mean size), and a 3×3×3 mesh then moved 16 voids' barriers by a mean of 0.02 eV (1% of their mean size). VASP's r²SCAN, on the same structures, differed from 23 barriers by a mean of 0.005 eV (0.5% of their mean size). The test of a top's order left 13 voids' barriers unchanged, 12 of them in metallic glasses. Three more, in trial cells of nitrides, gave no comparison, as the repeat found a lower start. No larger cell was tried.", "the_host": {"cells": "3 periodic cells with no surface, chosen from four or five for a low energy and no strong Bragg peak, though so small a cell can be partly ordered or demixed. Learned potentials quenched them from the melt (NEP89, under 1 GPa, at about 7 and 8 K/ps; PET-MAD-S 1.6 at about 300 K/ps), with springs to keep hot anions from pairing. The learned PET-MAD-S 1.6 annealed each briefly and kept whichever of 400 or more local disturbances, swaps of unlike atoms among them, lowered it, and r²SCAN relaxed it to about zero stress. Such a glass can still settle further, and a deposited film can be more porous, less pure or crystalline.", "atoms_in_a_cell": {"B": 30, "N": 45, "Ti": 45}, "in_r²SCAN_without_spin": {"density_g_cm3": 4.27, "one_cell's_rough_bulk_modulus_GPa": 180, "states_at_the_Fermi_level_per_eV_and_atom": 0.31, "mean_Bader_charges_e": {"B": 0.27, "N": -1.88, "Ti": 1.7}}}, "over_the_voids": {"solution_energy_eV": {"count": 6, "mean": {"r²SCAN": -1.13, "PBEsol": -1.48, "RPBE": -0.9}, "r²SCAN's_range": [-2.04, -0.46], "r²SCAN's_standard_error": 0.26, "methods'_agreement_beyond_0.05_eV": {"on_each_member's_sign": {"agree": 6, "disagree": 0}, "on_each_pair's_order": {"agree": 13, "disagree": 1, "too_close_to_tell": 1}}}, "barrier_eV": {"count": 6, "mean": {"r²SCAN": 2.91, "PBEsol": 2.81, "RPBE": 2.71}, "r²SCAN's_range": [0.51, 4.84], "r²SCAN's_standard_error": 0.58, "methods'_agreement_beyond_0.05_eV": {"on_each_member's_sign": {"agree": 6, "disagree": 0}, "on_each_pair's_order": {"agree": 14, "disagree": 0, "too_close_to_tell": 1}}}, "top_over_the_element_eV": {"count": 6, "mean": {"r²SCAN": 1.78, "PBEsol": 1.33, "RPBE": 1.8}, "r²SCAN's_range": [0.04, 4.22], "r²SCAN's_standard_error": 0.62, "methods'_agreement_beyond_0.05_eV": {"on_each_member's_sign": {"agree": 5, "disagree": 1}, "on_each_pair's_order": {"agree": 14, "disagree": 1}}}}, "voids": [{"cell": 1, "solution_energy_eV": {"r²SCAN": -0.46, "PBEsol": -1.03, "RPBE": -0.21}, "barrier_eV": {"r²SCAN": 0.51, "PBEsol": 0.57, "RPBE": 0.49}, "top_over_the_element_eV": {"r²SCAN": 0.04, "PBEsol": -0.46, "RPBE": 0.27}, "end_over_start_eV": {"r²SCAN": 0.22, "PBEsol": 0.16, "RPBE": 0.11}, "log10_of_the_hop's_rate_per_s": {"100 °C": {"r²SCAN": 6.1, "PBEsol": 5.2, "RPBE": 6.3, "spread": 1.1}, "400 °C": {"r²SCAN": 9.4, "PBEsol": 8.9, "RPBE": 9.5, "spread": 0.6}}, "in_r²SCAN": {"start's_distance_from_the_void_Å": 0.2, "at_the_start": {"neighbours": {"B": {"count": 2, "shortest_Å": 2.59, "mean_Å": 2.88}, "N": {"count": 6, "shortest_Å": 2.15, "mean_Å": 2.44}, "Ti": {"count": 11, "shortest_Å": 2.74, "mean_Å": 3.2}}, "charge_e": 1.76, "volume_Å³": 12.8, "moment_μB": 0.0, "atoms_near": "N -1.22 -1.72 0.43; N 1.01 1.99 0.66; N 1.63 -1.12 1.26; N -2.06 1.15 0.05; N 0.96 -1.07 -2.07; B -1.14 -1.38 1.87; Ti -0.82 2.57 -0.50; Ti 2.45 0.70 1.26; Ti -0.71 -2.35 -1.55; N -1.72 -0.75 -2.30; Ti -0.22 0.52 -2.92; Ti -2.89 -0.22 1.16; Ti 0.40 -2.89 1.21; B -1.26 0.04 2.91; Ti 2.82 -1.74 -0.20; Ti 0.85 -0.87 3.11; Ti -2.89 0.69 -1.77; N 3.45 0.17 -0.51; N -1.39 2.09 -2.49; B 1.33 3.31 0.11"}, "host_atoms_displaced_over_1_Å_at_the_start": {}, "rise_in_the_cell's_pressure_on_insertion_GPa": 1.51, "estimated_change_at_a_relaxed_volume_eV": {"solution_energy": -0.05, "barrier": -0.01}, "at_the_top": {"neighbours": {"B": {"count": 1, "shortest_Å": 2.88, "mean_Å": 2.88}, "N": {"count": 6, "shortest_Å": 2.21, "mean_Å": 2.39}, "Ti": {"count": 11, "shortest_Å": 2.74, "mean_Å": 3.29}}, "charge_e": 1.9, "volume_Å³": 12.8, "moment_μB": 0.0, "atoms_near": "N -1.15 -1.68 0.85; N 1.13 -1.28 -1.51; N 0.94 1.91 1.05; N -2.07 1.11 0.36; N 1.54 -1.12 1.64; N -1.46 -0.61 -2.04; Ti -0.86 2.60 -0.02; Ti -0.59 -2.47 -1.14; B -1.11 -1.35 2.29; Ti 2.34 0.64 1.65; Ti -2.84 -0.26 1.50; Ti 2.76 -1.76 0.20; Ti -2.91 0.69 -1.46; Ti -0.60 0.79 -3.19; N -1.47 2.17 -2.08; Ti 0.39 -2.89 1.67; N 1.39 1.44 -2.75; N 3.46 0.11 -0.03; Ti 2.55 -0.16 -2.38; B 1.30 3.25 0.55"}, "moving_most_across_the_top": "Ti, 3.3 Å from the guest", "at_the_end": {"neighbours": {"N": {"count": 6, "shortest_Å": 2.15, "mean_Å": 2.39}, "Ti": {"count": 9, "shortest_Å": 2.85, "mean_Å": 3.11}}, "charge_e": 1.9, "volume_Å³": 12.8, "moment_μB": 0.0}, "jump_Å": 2.16, "neighbours_left_behind": 11, "other_atoms_that_moved_over_1_Å": ["Ti 2.6", "N 1.4"], "band": [[0.0, 0.0], [0.2, 0.27], [0.4, 0.56], [0.7, 0.43], [1.0, 0.15], [1.4, 0.07], [1.4, 0.04], [1.5, -0.07], [1.9, -0.03], [2.1, 0.32], [2.2, 0.29]], "band's_warnings": ["neb_end_point"], "other_bands'_tops_eV": ["4.09", "1.60 (unfinished)", "2.25 (unfinished)"], "moved_with_spin": false, "rise_in_the_cell's_pressure_from_start_to_top_GPa": 0.12}}, {"cell": 1, "solution_energy_eV": {"r²SCAN": -1.64, "PBEsol": -2.26, "RPBE": -1.26}, "barrier_eV": {"r²SCAN": 2.56, "PBEsol": 2.33, "RPBE": 2.27}, "top_over_the_element_eV": {"r²SCAN": 0.92, "PBEsol": 0.07, "RPBE": 1.01}, "end_over_start_eV": {"r²SCAN": 2.36, "PBEsol": 2.07, "RPBE": 2.05}, "log10_of_the_hop's_rate_per_s": {"100 °C": {"r²SCAN": -21.7, "PBEsol": -18.6, "RPBE": -17.8, "spread": 3.9}, "400 °C": {"r²SCAN": -6.1, "PBEsol": -4.3, "RPBE": -3.8, "spread": 2.3}}, "in_r²SCAN": {"start's_distance_from_the_void_Å": 1.4, "at_the_start": {"neighbours": {"B": {"count": 3, "shortest_Å": 2.43, "mean_Å": 2.67}, "N": {"count": 4, "shortest_Å": 2.35, "mean_Å": 2.49}, "Ti": {"count": 9, "shortest_Å": 3.1, "mean_Å": 3.59}}, "charge_e": 1.86, "volume_Å³": 15.9, "moment_μB": 0.0, "atoms_near": "N -1.96 1.20 -0.51; B -1.08 -0.54 2.11; N 2.05 -0.32 1.32; N -1.21 0.94 2.06; B -0.98 2.19 -0.93; N -0.06 2.58 0.11; B -1.78 -1.85 -1.57; Ti 0.82 -1.75 2.42; N -1.62 -0.92 -2.61; Ti 0.82 1.48 -2.83; Ti -2.61 2.16 1.07; N 1.36 -3.13 1.05; Ti -0.10 2.83 2.18"}, "host_atoms_displaced_over_1_Å_at_the_start": {"B": 1, "N": 3, "Ti": 1}, "rise_in_the_cell's_pressure_on_insertion_GPa": 0.37, "estimated_change_at_a_relaxed_volume_eV": {"solution_energy": 0.0, "barrier": -0.12}, "at_the_top": {"neighbours": {"B": {"count": 4, "shortest_Å": 2.42, "mean_Å": 2.72}, "N": {"count": 5, "shortest_Å": 2.18, "mean_Å": 2.48}, "Ti": {"count": 9, "shortest_Å": 3.08, "mean_Å": 3.52}}, "charge_e": 1.96, "volume_Å³": 14.8, "moment_μB": 0.0, "atoms_near": "N -0.28 2.12 0.43; N 0.54 -1.25 -1.73; N -1.51 -1.23 1.08; B 0.32 -2.29 -0.71; B 1.14 2.40 0.23; B -1.40 -2.31 0.00; N -0.69 1.23 -2.47; N -2.83 0.23 -0.76; Ti -2.84 0.38 1.13; B 1.00 -0.36 2.90; N 1.43 2.46 -1.25; Ti -0.57 2.96 -1.43; Ti -0.54 2.36 2.31; N 0.78 1.07 3.17; Ti -0.42 -2.40 2.42; Ti 0.30 -0.28 -3.48; Ti -2.40 0.01 -2.58; N 2.00 2.61 1.33; N -1.95 1.10 2.80"}, "moving_most_across_the_top": "the guest", "at_the_end": {"neighbours": {"B": {"count": 3, "shortest_Å": 2.51, "mean_Å": 2.65}, "N": {"count": 5, "shortest_Å": 2.16, "mean_Å": 2.3}, "Ti": {"count": 8, "shortest_Å": 2.93, "mean_Å": 3.4}}, "charge_e": 1.95, "volume_Å³": 13.6, "moment_μB": 0.0}, "jump_Å": 2.84, "neighbours_left_behind": 10, "other_atoms_that_moved_over_1_Å": ["Ti 1.7", "N 1.1"], "band": [[0.0, 0.0], [0.0, 0.07], [0.4, 0.28], [0.9, 0.72], [1.2, 1.26], [1.3, 1.56], [1.5, 1.84], [1.9, 2.26], [2.3, 2.53], [2.8, 2.35]], "moved_with_spin": false, "rise_in_the_cell's_pressure_from_start_to_top_GPa": 2.01}}, {"cell": 2, "took_the_site_of_a_host_atom": "Ti", "solution_energy_eV": {"r²SCAN": -0.62, "PBEsol": -0.94, "RPBE": -0.36}, "barrier_eV": {"r²SCAN": 4.84, "PBEsol": 4.9, "RPBE": 4.53}, "top_over_the_element_eV": {"r²SCAN": 4.22, "PBEsol": 3.97, "RPBE": 4.17}, "end_over_start_eV": {"r²SCAN": 3.25, "PBEsol": 3.37, "RPBE": 2.82}, "log10_of_the_hop's_rate_per_s": {"100 °C": {"r²SCAN": -52.5, "PBEsol": -53.4, "RPBE": -48.3, "spread": 5.1}, "400 °C": {"r²SCAN": -23.1, "PBEsol": -23.6, "RPBE": -20.8, "spread": 2.8}}, "in_r²SCAN": {"start's_distance_from_the_void_Å": 2.2, "at_the_start": {"neighbours": {"B": {"count": 3, "shortest_Å": 2.53, "mean_Å": 2.58}, "N": {"count": 5, "shortest_Å": 2.27, "mean_Å": 2.39}, "Ti": {"count": 11, "shortest_Å": 3.06, "mean_Å": 3.34}}, "charge_e": 1.85, "volume_Å³": 13.1, "moment_μB": 0.0, "atoms_near": "N 1.63 -1.17 -1.06; N -1.95 1.23 0.24; N -1.55 -1.01 -1.42; N -0.15 -2.11 1.18; B -1.24 1.59 1.53; B -0.59 0.25 2.48; N 1.91 1.68 0.45; B -1.12 -1.37 1.99; Ti 3.03 -0.29 0.28; Ti 1.20 -2.92 0.03; Ti 1.32 -1.54 2.48; Ti -2.36 1.02 -1.94; Ti -1.79 -2.71 0.16; Ti 2.28 0.23 -2.35; N -0.54 2.83 1.60; Ti 1.29 1.51 2.65; Ti -2.84 0.03 1.73; Ti -0.53 -1.33 -3.04; B -2.97 -1.34 -1.40; N -0.60 2.30 -2.66"}, "host_atoms_displaced_over_1_Å_at_the_start": {"Ti": 2}, "rise_in_the_cell's_pressure_on_insertion_GPa": 2.23, "estimated_change_at_a_relaxed_volume_eV": {"solution_energy": -0.11, "barrier": -0.33}, "at_the_top": {"neighbours": {"B": {"count": 3, "shortest_Å": 2.46, "mean_Å": 2.69}, "N": {"count": 5, "shortest_Å": 2.19, "mean_Å": 2.42}, "Ti": {"count": 7, "shortest_Å": 2.94, "mean_Å": 3.29}}, "charge_e": 1.8, "volume_Å³": 14.3, "moment_μB": 0.0, "atoms_near": "N -0.24 -2.13 0.44; N -0.57 0.21 2.13; N 1.01 1.47 -1.43; B 0.94 0.19 -2.27; N 1.69 -1.00 -1.72; B -1.69 -2.19 0.36; N -2.57 -1.04 0.30; B -0.71 -0.47 -2.68; Ti -0.83 2.16 1.82; Ti 0.99 -2.69 -0.90; Ti -2.84 0.95 -0.47; B 0.36 0.44 3.19; Ti 1.04 3.12 -0.37; B -2.20 0.19 -2.51; Ti -0.66 1.94 -2.70; N -2.72 1.98 1.25"}, "moving_most_across_the_top": "the guest", "at_the_end": {"neighbours": {"B": {"count": 4, "shortest_Å": 2.55, "mean_Å": 2.61}, "N": {"count": 5, "shortest_Å": 2.23, "mean_Å": 2.33}, "Ti": {"count": 8, "shortest_Å": 2.82, "mean_Å": 3.37}}, "charge_e": 1.91, "volume_Å³": 12.7, "moment_μB": 0.0}, "jump_Å": 2.87, "neighbours_left_behind": 13, "other_atoms_that_moved_over_1_Å": ["Ti 2.7"], "band": [[0.0, 0.0], [0.0, -0.04], [0.3, 0.31], [0.9, 1.36], [1.1, 2.58], [1.4, 3.16], [1.9, 4.27], [2.3, 4.93], [2.6, 4.52], [2.9, 3.7], [2.9, 3.26]], "other_bands'_tops_eV": ["5.62 (unfinished)", "6.03 (unfinished)"], "proposed_paths_that_gave_no_band": 1, "moved_with_spin": false, "rise_in_the_cell's_pressure_from_start_to_top_GPa": 2.32}}, {"cell": 2, "doubts": ["Some of these results are doubtful; see the notes after them."], "solution_energy_eV": {"r²SCAN": -2.04, "PBEsol": -2.25, "RPBE": -1.91}, "barrier_eV": {"r²SCAN": 2.79, "PBEsol": 2.94, "RPBE": 2.6}, "top_over_the_element_eV": {"r²SCAN": 0.75, "PBEsol": 0.69, "RPBE": 0.7}, "end_over_start_eV": {"r²SCAN": 2.54, "PBEsol": 2.88, "RPBE": 2.43}, "log10_of_the_hop's_rate_per_s": {"100 °C": {"r²SCAN": -24.8, "PBEsol": -26.8, "RPBE": -22.3, "spread": 4.5}, "400 °C": {"r²SCAN": -7.8, "PBEsol": -8.8, "RPBE": -6.3, "spread": 2.5}}, "in_r²SCAN": {"start's_distance_from_the_void_Å": 0.9, "at_the_start": {"neighbours": {"B": {"count": 5, "shortest_Å": 2.64, "mean_Å": 2.89}, "N": {"count": 5, "shortest_Å": 2.22, "mean_Å": 2.37}, "Ti": {"count": 11, "shortest_Å": 3.12, "mean_Å": 3.46}}, "charge_e": 1.96, "volume_Å³": 13.3, "moment_μB": 0.0, "atoms_near": "N -2.08 0.02 0.77; N 1.65 -1.29 0.72; N 1.01 2.17 0.27; N 1.77 0.59 -1.57; N -1.51 0.74 -1.93; B 2.14 1.47 -0.46; B -1.23 -0.59 -2.46; B -2.13 -1.03 1.75; B -1.05 -2.80 -0.10; B -1.13 -2.36 1.55; Ti 1.24 -2.82 -0.50; Ti -2.90 -0.85 -0.85; Ti -0.91 2.67 -1.63; Ti 1.43 -0.71 -2.93; Ti 0.90 -2.44 2.16; N 3.22 0.94 0.50; Ti 3.31 -0.66 -0.77; Ti -0.16 3.17 1.44; Ti -3.09 1.69 0.70"}, "host_atoms_displaced_over_1_Å_at_the_start": {"Ti": 1}, "rise_in_the_cell's_pressure_on_insertion_GPa": 4.12, "estimated_change_at_a_relaxed_volume_eV": {"solution_energy": -0.36, "barrier": -0.21}, "at_the_top": {"neighbours": {"B": {"count": 4, "shortest_Å": 2.66, "mean_Å": 2.81}, "N": {"count": 6, "shortest_Å": 2.26, "mean_Å": 2.47}, "Ti": {"count": 11, "shortest_Å": 3.07, "mean_Å": 3.44}}, "charge_e": 1.99, "volume_Å³": 12.9, "moment_μB": 0.0, "atoms_near": "N -1.44 -1.49 -0.91; N -1.17 1.02 1.71; N 1.61 0.25 1.74; N 0.51 2.40 -0.23; N 2.17 -1.35 -0.20; B 1.29 1.86 -1.40; B 0.87 0.60 -2.46; B 2.56 -0.59 0.98; N -2.08 1.22 -1.49; Ti -0.83 -1.02 -2.78; Ti 2.28 1.92 0.79; B -0.79 -2.71 -1.29; Ti 0.38 1.14 2.89; N -1.40 -2.06 2.00; Ti -2.49 -0.48 2.08; B 1.45 -0.85 -2.90; Ti 3.01 0.08 -1.51; Ti -3.23 -0.51 -0.84; B -2.30 1.93 1.69; Ti -0.83 3.17 -1.45"}, "moving_most_across_the_top": "Ti, 5.9 Å from the guest", "at_the_end": {"neighbours": {"B": {"count": 4, "shortest_Å": 2.67, "mean_Å": 2.82}, "N": {"count": 6, "shortest_Å": 2.25, "mean_Å": 2.47}, "Ti": {"count": 11, "shortest_Å": 3.08, "mean_Å": 3.45}}, "charge_e": 2.0, "volume_Å³": 12.9, "moment_μB": 0.0}, "jump_Å": 2.45, "neighbours_left_behind": 11, "other_atoms_that_moved_over_1_Å": ["Ti 3.0", "Ti 1.2"], "band": [[0.0, 0.0], [0.1, 0.22], [0.3, 0.77], [0.5, 2.25], [0.6, 2.79], [0.6, 2.66], [1.0, 2.47], [1.8, 2.78], [2.3, 2.77], [2.5, 2.91], [2.5, 2.66]], "other_bands'_tops_eV": ["3.42"], "moved_with_spin": false, "rise_in_the_cell's_pressure_from_start_to_top_GPa": 1.09}, "notes_on_the_results": {"doubts": ["The motion across the top is chiefly that of other atoms, so the barrier of the hopping atom's own step may differ."]}}, {"cell": 3, "solution_energy_eV": {"r²SCAN": -0.7, "PBEsol": -1.15, "RPBE": -0.55}, "barrier_eV": {"r²SCAN": 3.13, "PBEsol": 3.09, "RPBE": 2.97}, "top_over_the_element_eV": {"r²SCAN": 2.43, "PBEsol": 1.94, "RPBE": 2.42}, "end_over_start_eV": {"r²SCAN": 3.01, "PBEsol": 2.87, "RPBE": 2.87}, "log10_of_the_hop's_rate_per_s": {"100 °C": {"r²SCAN": -29.3, "PBEsol": -28.9, "RPBE": -27.2, "spread": 2.1}, "400 °C": {"r²SCAN": -10.3, "PBEsol": -10.0, "RPBE": -9.1, "spread": 1.2}}, "in_r²SCAN": {"start's_distance_from_the_void_Å": 0.4, "at_the_start": {"neighbours": {"B": {"count": 4, "shortest_Å": 2.46, "mean_Å": 2.5}, "N": {"count": 5, "shortest_Å": 2.25, "mean_Å": 2.35}, "Ti": {"count": 7, "shortest_Å": 2.97, "mean_Å": 3.06}}, "charge_e": 1.75, "volume_Å³": 12.1, "moment_μB": 0.0, "atoms_near": "N 0.75 1.82 -1.08; N 1.86 0.03 1.30; N 1.14 -1.90 -0.51; N -2.31 0.02 0.44; B 0.19 1.03 -2.22; B 0.86 -0.21 2.32; B -0.45 -1.46 2.01; B -1.96 -1.33 0.94; N -0.35 2.05 1.60; Ti 2.46 1.64 0.25; Ti -1.65 0.62 2.42; Ti -2.56 0.48 -1.58; Ti -0.96 2.89 -0.32; Ti 0.65 -1.81 -2.41; Ti -0.58 -3.06 0.21; Ti 1.79 -2.18 1.40; N 3.06 0.74 -1.40"}, "host_atoms_displaced_over_1_Å_at_the_start": {"Ti": 1}, "rise_in_the_cell's_pressure_on_insertion_GPa": 2.96, "estimated_change_at_a_relaxed_volume_eV": {"solution_energy": -0.19, "barrier": -0.02}, "at_the_top": {"neighbours": {"B": {"count": 3, "shortest_Å": 2.42, "mean_Å": 2.59}, "N": {"count": 5, "shortest_Å": 2.15, "mean_Å": 2.28}, "Ti": {"count": 8, "shortest_Å": 2.64, "mean_Å": 3.14}}, "charge_e": 1.71, "volume_Å³": 12.0, "moment_μB": 0.0, "atoms_near": "N -1.20 -1.70 0.57; N 1.13 1.80 -0.53; N -0.05 0.47 2.22; N -1.37 1.92 0.20; N 0.40 -0.86 -2.20; B -0.03 -2.42 -0.03; B -2.07 1.26 -0.91; Ti -1.68 -1.48 -1.40; Ti 0.48 2.30 1.40; B 0.59 -2.16 -1.60; Ti 0.75 1.09 -2.50; Ti 2.73 0.77 0.30; Ti -0.30 -1.73 2.39; N 2.94 -1.14 0.32; B -1.13 0.31 3.15; N 2.53 1.18 2.18; Ti -0.66 3.27 -1.27"}, "moving_most_across_the_top": "the guest", "at_the_end": {"neighbours": {"B": {"count": 3, "shortest_Å": 2.35, "mean_Å": 2.64}, "N": {"count": 5, "shortest_Å": 2.17, "mean_Å": 2.27}, "Ti": {"count": 9, "shortest_Å": 2.64, "mean_Å": 3.14}}, "charge_e": 1.75, "volume_Å³": 11.7, "moment_μB": 0.0}, "jump_Å": 3.03, "neighbours_left_behind": 11, "other_atoms_that_moved_over_1_Å": [], "band": [[0.0, 0.0], [0.1, 0.08], [0.3, 0.38], [0.7, 1.22], [1.3, 2.48], [1.7, 2.57], [1.8, 2.69], [2.1, 3.03], [2.3, 3.16], [2.8, 3.0], [3.0, 2.98]], "other_bands'_tops_eV": ["3.16", "3.91 (unfinished)", "3.92 (unfinished)", "3.98 (unfinished)"], "moved_with_spin": false, "rise_in_the_cell's_pressure_from_start_to_top_GPa": 0.18}}, {"cell": 3, "took_the_site_of_a_host_atom": "Ti", "solution_energy_eV": {"r²SCAN": -1.32, "PBEsol": -1.27, "RPBE": -1.14}, "barrier_eV": {"r²SCAN": 3.63, "PBEsol": 3.04, "RPBE": 3.37}, "top_over_the_element_eV": {"r²SCAN": 2.31, "PBEsol": 1.77, "RPBE": 2.24}, "end_over_start_eV": {"r²SCAN": 2.78, "PBEsol": 2.18, "RPBE": 2.59}, "log10_of_the_hop's_rate_per_s": {"100 °C": {"r²SCAN": -36.2, "PBEsol": -28.2, "RPBE": -32.7, "spread": 8.0}, "400 °C": {"r²SCAN": -14.0, "PBEsol": -9.6, "RPBE": -12.1, "spread": 4.4}}, "in_r²SCAN": {"start's_distance_from_the_void_Å": 1.9, "at_the_start": {"neighbours": {"B": {"count": 3, "shortest_Å": 2.81, "mean_Å": 2.96}, "N": {"count": 6, "shortest_Å": 2.18, "mean_Å": 2.39}, "Ti": {"count": 9, "shortest_Å": 3.08, "mean_Å": 3.37}}, "charge_e": 2.03, "volume_Å³": 12.6, "moment_μB": 0.0, "atoms_near": "N 0.06 2.10 -0.59; N 1.55 -1.19 1.00; N 1.34 -0.01 -1.84; N -1.45 -1.63 0.77; N -0.03 0.67 2.30; B -1.03 -2.59 -0.30; B -1.23 2.33 -1.23; N 2.47 1.40 0.80; Ti 3.01 -0.60 -0.26; N -1.12 -2.30 -1.76; N -2.58 -0.19 -1.75; Ti -3.11 -0.34 0.37; B -0.85 1.82 2.45; Ti 2.01 0.26 2.46; B -1.80 -1.21 -2.42; Ti -1.43 -0.84 2.80; Ti 0.58 -2.79 1.70; Ti 0.83 1.73 -2.72; N -2.39 2.48 -0.34; B 1.28 -0.49 -3.19; N 0.15 -3.49 -0.12; Ti 1.86 3.02 -0.29; Ti -0.86 3.39 0.74"}, "host_atoms_displaced_over_1_Å_at_the_start": {"N": 1, "Ti": 2}, "rise_in_the_cell's_pressure_on_insertion_GPa": 4.11, "estimated_change_at_a_relaxed_volume_eV": {"solution_energy": -0.36, "barrier": 0.14}, "at_the_top": {"neighbours": {"B": {"count": 5, "shortest_Å": 2.48, "mean_Å": 2.76}, "N": {"count": 8, "shortest_Å": 2.23, "mean_Å": 2.65}, "Ti": {"count": 8, "shortest_Å": 2.87, "mean_Å": 3.46}}, "charge_e": 1.93, "volume_Å³": 13.5, "moment_μB": 0.0, "atoms_near": "N -2.21 -0.26 0.03; N 2.20 0.52 0.14; N -0.60 -2.20 0.30; B 2.15 -0.02 -1.23; B -1.84 -1.67 -0.50; N -0.51 2.49 -0.46; N 1.84 -1.42 -1.38; B -0.56 2.55 0.98; Ti 1.61 2.28 -0.66; B -0.36 -2.23 1.77; N -0.82 -1.13 2.67; N 0.83 2.55 1.43; N -0.90 1.16 -2.67; Ti -2.44 0.30 -1.84; B -1.26 -1.65 -2.35; Ti 1.57 -2.74 0.03; Ti -2.08 0.41 2.52; B -0.71 -0.20 -3.24; N -1.74 2.52 1.89"}, "moving_most_across_the_top": "the guest", "at_the_end": {"neighbours": {"B": {"count": 6, "shortest_Å": 2.43, "mean_Å": 2.76}, "N": {"count": 6, "shortest_Å": 2.24, "mean_Å": 2.39}, "Ti": {"count": 9, "shortest_Å": 2.89, "mean_Å": 3.43}}, "charge_e": 1.89, "volume_Å³": 12.2, "moment_μB": 0.0}, "jump_Å": 3.14, "neighbours_left_behind": 13, "other_atoms_that_moved_over_1_Å": ["Ti 1.4", "B 1.2", "N 1.2", "Ti 1.1", "B 1.1"], "band": [[0.0, 0.0], [0.0, 0.27], [0.0, 0.46], [0.1, 0.68], [0.6, 1.65], [1.1, 2.74], [1.6, 3.23], [2.3, 3.69], [2.9, 3.31], [3.0, 3.16], [3.1, 2.83]], "other_bands'_tops_eV": ["3.70"], "moved_with_spin": false, "rise_in_the_cell's_pressure_from_start_to_top_GPa": -0.88}}], "run_times": ["a search for paths on the learned potential PET-MAD-S 1.6 (121 atoms): 4,775 s on 16 vCPUs (AMD EPYC).", "r²SCAN relaxations and elastic bands in our DFT code, for a guest in a void, 12 runs (121 atoms): 18 to 77 s each on one H100.", "searches for saddles and their ends with a learned potential, and not DFT, 6 runs (121 atoms): 13 to 203 s each on one shared H100.", "searches for lower electronic states, and single points in r²SCAN, PBEsol and RPBE, in our DFT code, 7 runs (120 to 121 atoms): 36 to 117 s each on one H100.", "a search for paths on the learned potential PET-MAD-S 1.6 (121 atoms): 1,318 s on 4 vCPUs (Intel Xeon).", "r²SCAN relaxation of an element's crystal in our DFT code (2 atoms): 22 s on 8 vCPUs (AMD EPYC).", "PBEsol relaxation of an element's crystal in our DFT code (2 atoms): 14 s on 8 vCPUs (AMD EPYC).", "RPBE relaxation of an element's crystal in our DFT code (2 atoms): 13 s on 8 vCPUs (AMD EPYC).", "searches for lower electronic states, and single points in r²SCAN, PBEsol and RPBE, in our DFT code, 2 runs (120 atoms): 26 to 29 s each on one H200."]}